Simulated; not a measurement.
{"formula": "C14H11N3S2", "space_group": "P-1", "property": "band gap under pressure", "method": {"name": "r²SCAN+rVV10, from cells of slightly less and more volume with the shape and atoms relaxed, at 0 K", "program": "dft", "known_error": "In our tests of r²SCAN on nine mostly stiff crystals without moments, the gap's dE/d ln V was on average 1.0 eV from the measured one and its dE/dP 7 meV per GPa, though a soft crystal's error per GPa can be many times that."}, "notes": ["Its molecules, chains or layers are only weakly bound to one another, so the modulus, and any slope per GPa, is rough."], "caution": "Some of these results are doubtful; see the notes after them.", "structure": {"cell": {"a": 7.268, "b": 7.988, "c": 12.041, "alpha": 73.89, "beta": 79.1, "gamma": 64}, "sites": [["C", "2i", 0.0833, 0.3358, 0.307], ["C", "2i", 0.0909, 0.154, 0.335], ["C", "2i", 0.1248, 0.4192, 0.192], ["C", "2i", 0.1585, 0.8654, 0.2564], ["C", "2i", 0.1716, 0.3186, 0.1059], ["C", "2i", 0.176, 0.137, 0.1377], ["C", "2i", 0.2177, 0.991, 0.0741], ["C", "2i", 0.3074, 0.9068, 0.8902], ["C", "2i", 0.3222, 0.7182, 0.9211], ["C", "2i", 0.3466, 0.9863, 0.7713], ["C", "2i", 0.3737, 0.612, 0.8377], ["C", "2i", 0.3866, 0.2657, 0.5855], ["C", "2i", 0.3934, 0.8787, 0.6884], ["C", "2i", 0.4077, 0.6928, 0.7215], ["H", "2i", 0.0472, 0.414, 0.3742], ["H", "2i", 0.0612, 0.0794, 0.4215], ["H", "2i", 0.1206, 0.5619, 0.1721], ["H", "2i", 0.2045, 0.3761, 0.0156], ["H", "2i", 0.2755, 0.2532, 0.5423], ["H", "2i", 0.2958, 0.658, 1.0117], ["H", "2i", 0.3708, 0.4131, 0.5604], ["H", "2i", 0.3914, 0.4649, 0.8619], ["H", "2i", 0.4218, 0.9385, 0.598], ["H", "2i", 0.4503, 0.6085, 0.6566], ["H", "2i", 0.4562, 0.8257, 0.4399], ["N", "2i", 0.1379, 0.0603, 0.2496], ["N", "2i", 0.202, 0.8332, 0.1509], ["N", "2i", 0.2613, 0.0266, 0.9631], ["S", "2i", 0.1302, 0.7283, 0.3843], ["S", "2i", 0.3333, 0.218, 0.7402]], "relaxed_in": "r²SCAN+rVV10", "starting_structure": "a measured one from the Crystallography Open Database"}, "values": {"gap_slope_with_pressure_meV_per_GPa": -73.8, "gap_slope_with_log_volume_eV": 1.03, "least_direct_gap_slope_with_log_volume_eV": 0.87, "hydrostatic_bulk_modulus_GPa": 13.9}, "ground_state": {"method": "r²SCAN+rVV10", "program": "dft", "energy_above_hull_meV_per_atom": 234, "band_gap_eV": 1.18, "magnetic_order": "none"}, "notes_on_the_results": {"notes": ["With 2% less and more volume (steps of 0.02 in ln V), and the shape and atoms relaxed, the pressure changes by +0.30 and −0.26 GPa, which is a bulk modulus of 13.9 GPa. Each 1% of volume changes a by 0.50%, b by 0.23% and c by 0.24%, and the angles too.", "The r²SCAN+rVV10 gap changes by −22 meV when squeezed and by +19 meV when stretched, so dE/d ln V is 1.03 eV and dE/dP is −73.8 meV per GPa.", "The least direct gap changes by −18 meV when squeezed and by +16 meV when stretched, so its dE/d ln V is 0.87 eV and its dE/dP is −62.3 meV per GPa.", "A slope of under 1 eV in the volume is within the method's error, so even its sign is unsure.", "The remaining notes are on the crystal's structure and ground state.", "In our tests on crystals of molecules, so narrow a gap in r²SCAN+rVV10 was typically 25 to 40% narrower than HSE06's, which may itself be too narrow."]}, "run_times": {"this_property": ["r²SCAN+rVV10 relaxation in a fixed cell, 11 runs (60 atoms, 75 k-points): from 44 s (1 step) to 14 min (11 steps) on 16 vCPUs (Intel Xeon), summing to 30 min.", "r²SCAN+rVV10 single point with band energies, 3 runs (60 atoms, 18 k-points, bands at 39 k-points): 18 to 20 s each on 16 vCPUs (Intel Xeon), summing to 57 s.", "Together these used 8.3 vCPU-hours."]}}